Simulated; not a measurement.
{"material": "amorphous SiO₂/largely crystalline HfO₂ with an oxide layer of 50% Ba and 50% Mg, at 10.9×10¹⁴ cations/cm²", "family": "thinner and thicker dipole layers between amorphous silica and largely crystalline hafnia", "design": {"dopant": "Ba", "codopant": "Mg", "share": 50, "cations": 12}, "added_cations_1e14_per_cm2": {"Ba": 5.44, "Mg": 5.44}, "method": "Learned potentials made this structure. NEP89 quenched the two films, and PET-MAD relaxed them, and then, with every mass set to 25 u, melted the middle of the stack at 5000 K, held it at 3200 K for 4.5 ps, cooled it to 1400 K in 9 ps and then to 100 K, and relaxed it. r²SCAN at 500 eV (PAW, Γ point, dipole correction) then relaxed it for up to 12 steps, towards 0.12 eV/Å. Atoms tagged 0 stayed where the potentials put them, and those tagged 2 moved as one body. The undoped stacks' and crystalline oxides' values were calculated beforehand in the DFT code, with the same PAW files. A threshold shift is the vacuum step of a blank, which is the same stack with a layer of HfO₂, less this stack's. The blank's layer has as many cations as this one. What HSE06 adds to the blank is taken from a blank with eight. No cell was tested for whether bonds still join the silica to the hafnia.", "check_against_measurements": "At this dose the method failed its check. With La, Al and Y, mean shifts from the blank were 0.37 V off, where predicting no shift gives 0.29, though the three came out in the measured order. From the stack with no layer, which wasn't the check's zero, they were 0.20 V off. The measured values were interpolated or scaled from other doses, and the other elements and quantities are unchecked at this one. No measured shift was compared for Ba. Measured with Mg alone, in other stacks: −0.2 V (Ritzenthaler et al., ICICDT 2015) and −0.5 V (Sato et al., VLSI Symposium 2008), both at unknown doses.", "limits": "There is no silicon channel, gate metal or fixed charge, and the layer was put at the interface by hand. The potentials have no explicit long-range electrostatics. PET-MAD's energies favour large dipoles more than r²SCAN's do, so it probably exaggerates differences between layers. The slab's free faces can set its gap. The melt's height is fixed by an assumed volume for each oxide, which the added thickness mostly repeats.", "note": "This is one small glass. Its step scatters from glass to glass by 0.6 to 1.2 V, depending on the layer, so only the mean of many is a prediction. A state's shares are as the DFT code divides it among the atoms, and another division would give other shares.", "zero_of_the_shifts": "The blank only adds HfO₂ to HfO₂, which should shift nothing, yet its vacuum step lies 0.41 ± 0.05 V from that of the stack with no layer, for an unknown cause. So the zero of these shifts is unsure by about that much, and those from the blank were mostly more negative than the measured ones.", "threshold_shift_of_all_cells_V": {"mean": -1.386, "standard_error": 0.094, "cells": 127, "mean_from_the_stack_with_no_layer": -0.976}, "r2SCAN": {"vacuum_step_hafnia_less_silica_eV": 2.248, "slab_gap_eV": 2.137, "highest_filled_state_shares": {"Si": 0.0, "O": 0.95, "Hf": 0.05, "Mg": 0.0, "Ba": 0.0}, "lowest_empty_state_shares": {"Si": 0.21, "O": 0.7, "Hf": 0.0, "Mg": 0.04, "Ba": 0.05}, "threshold_shift_V": -3.764, "largest_force_left_eV_per_angstrom": 0.12, "dopants": {"Ba": {"effective_coordination_number": 5.35, "oxygen_bond_angstrom": 2.682, "share_of_its_oxygens_on_Si": 0.67, "share_of_its_oxygens_on_Hf": 0.37}, "Mg": {"effective_coordination_number": 3.64, "oxygen_bond_angstrom": 1.957, "share_of_its_oxygens_on_Si": 0.85, "share_of_its_oxygens_on_Hf": 0.2}}, "Si_O_Si_bridges": 38, "oxygens_on_one_Si": 20, "O_O_bonds": 0}, "structure_from_the_learned_potentials": {"cell_angstrom": [10.5, 10.5, 30.0], "elements": "Si Si O O O Si O Si Si O O Si O O Si O O O O O O Si O O Si Si Si Si O O O Si O O O O Si O Si O O O O O Si O O O Si O O Si O Si O O Si O O O Si O Si O O O O O Si O Si O Hf O Hf O O O O O O O O O Hf Hf Hf Hf O O O O O O O Hf Hf Hf O O O O O Hf Hf O O O O Hf O Hf O O O Hf O Hf Hf O Hf O O Hf O O O O Hf Hf Hf O Hf O O O O O Hf O Hf O O O O O Mg Mg Ba Ba Ba Mg Mg O Mg Ba O O Mg O O O O O O O Ba Ba", "tags": "110100111011100001001011010000100110001000000011011111000101111100111011111111111121212121222112112221222221222212122122121212212121112121111222111111111111111111111111", "positions_angstrom": [[9.792, 5.004, 13.121], [5.73, 7.521, 9.449], [6.332, 1.3, 5.158], [2.567, 6.293, 12.605], [5.314, 8.679, 8.365], [4.929, 1.329, 6.012], [5.562, 3.035, 10.984], [6.801, 5.561, 13.572], [4.658, 3.609, 12.207], [9.841, 3.925, 6.885], [5.412, 5.012, 12.686], [9.347, 2.136, 12.776], [3.079, 3.909, 11.784], [1.359, 10.039, 5.405], [8.41, 9.022, 7.352], [3.289, 8.158, 5.585], [5.456, 6.79, 6.381], [8.226, 5.382, 12.694], [3.045, 9.826, 7.598], [9.927, 9.384, 6.923], [4.526, 6.516, 9.975], [8.284, 3.799, 7.347], [1.532, 1.153, 10.724], [10.377, 0.874, 13.059], [10.483, 0.13, 6.05], [10.017, 9.783, 12.798], [7.74, 1.018, 5.932], [6.879, 6.454, 7.076], [4.402, 2.863, 6.092], [0.426, 1.409, 6.92], [9.844, 0.564, 9.539], [3.821, 6.833, 6.364], [3.861, 0.31, 5.321], [3.638, 8.597, 11.831], [1.519, 8.299, 15.132], [8.003, 7.577, 6.747], [0.567, 2.962, 7.311], [3.082, 6.84, 7.842], [0.235, 1.866, 10.118], [7.867, 2.301, 6.919], [8.279, 9.181, 8.944], [9.19, 0.723, 5.179], [6.716, 6.516, 8.695], [3.444, 5.372, 5.738], [4.472, 10.071, 8.371], [1.948, 3.514, 6.737], [7.872, 1.668, 13.121], [4.229, 10.311, 9.957], [2.856, 9.693, 5.967], [10.394, 6.042, 14.159], [9.684, 2.516, 11.214], [3.409, 5.771, 9.037], [6.048, 8.394, 10.781], [0.292, 9.212, 15.658], [8.104, 3.951, 8.938], [0.556, 2.949, 8.929], [3.469, 4.04, 6.687], [7.016, 4.789, 14.956], [7.447, 10.14, 6.714], [9.616, 9.243, 14.287], [4.854, 9.455, 11.273], [0.799, 8.957, 12.315], [2.015, 5.15, 11.617], [0.427, 4.917, 11.881], [3.98, 4.497, 8.192], [5.157, 0.792, 7.545], [2.136, 5.582, 10.008], [7.243, 0.859, 10.287], [7.386, 0.381, 17.372], [7.414, 4.981, 6.651], [8.473, 10.351, 10.115], [8.869, 9.686, 11.602], [7.791, 6.689, 20.577], [5.818, 0.106, 21.049], [7.638, 1.34, 20.687], [9.385, 6.777, 18.917], [0.735, 4.91, 19.173], [5.888, 2.641, 21.242], [9.498, 7.944, 21.122], [0.84, 10.306, 18.968], [2.491, 3.587, 17.403], [7.622, 2.871, 19.334], [2.411, 9.598, 24.833], [5.923, 7.945, 21.127], [2.409, 2.914, 23.308], [2.586, 3.984, 19.356], [5.908, 8.163, 23.314], [9.66, 8.865, 19.003], [4.159, 6.76, 22.828], [9.394, 2.54, 21.201], [9.411, 9.594, 24.838], [7.659, 9.282, 23.021], [2.408, 1.538, 24.78], [9.287, 5.267, 20.919], [4.355, 2.659, 19.226], [4.161, 0.249, 24.405], [2.477, 9.191, 19.656], [9.318, 4.039, 19.182], [2.41, 6.788, 24.783], [0.66, 9.281, 23.018], [0.662, 6.76, 22.827], [7.556, 8.38, 19.171], [0.659, 4.031, 23.015], [5.909, 2.915, 23.308], [7.66, 0.247, 24.406], [2.407, 4.346, 24.834], [7.658, 6.762, 22.827], [2.53, 7.989, 21.248], [4.158, 1.51, 22.824], [7.66, 5.498, 24.407], [0.662, 1.51, 22.822], [9.41, 2.914, 23.308], [2.419, 5.51, 20.856], [5.911, 4.343, 24.837], [4.01, 0.002, 19.036], [4.159, 5.498, 24.409], [7.661, 1.51, 22.823], [5.768, 9.285, 19.531], [0.66, 5.497, 24.406], [9.41, 6.785, 24.781], [0.476, 1.235, 20.636], [4.16, 4.032, 23.02], [1.061, 7.807, 19.128], [9.41, 8.164, 23.312], [2.343, 0.181, 21.018], [4.163, 9.284, 23.016], [9.41, 1.534, 24.776], [5.934, 5.445, 21.145], [2.411, 8.164, 23.311], [4.105, 1.294, 20.731], [0.66, 0.249, 24.404], [4.168, 7.979, 19.186], [4.174, 6.57, 20.72], [0.807, 0.225, 15.912], [5.909, 9.592, 24.842], [8.949, 0.076, 17.644], [9.41, 4.344, 24.835], [2.357, 2.676, 20.984], [5.919, 4.06, 19.754], [9.236, 0.059, 20.428], [0.525, 6.425, 20.611], [5.911, 1.532, 24.775], [7.66, 4.032, 23.018], [5.907, 6.783, 24.783], [6.529, 9.59, 16.804], [9.979, 8.402, 16.812], [6.244, 1.558, 12.148], [7.999, 3.351, 15.885], [4.09, 1.768, 16.95], [6.986, 9.632, 14.37], [1.485, 9.152, 9.88], [6.988, 2.736, 9.751], [0.148, 1.038, 17.566], [7.294, 5.364, 19.001], [1.198, 7.381, 13.515], [2.594, 0.748, 13.065], [5.373, 10.4, 12.427], [7.168, 1.633, 16.338], [4.482, 6.88, 12.527], [9.727, 3.44, 13.701], [4.276, 5.178, 19.15], [4.661, 2.439, 13.299], [9.165, 4.25, 17.155], [6.736, 0.569, 18.856], [0.168, 2.38, 18.98], [6.24, 7.09, 13.672], [0.867, 5.911, 16.828], [7.675, 6.742, 16.963]]}, "structure_after_r2SCAN": {"cell_angstrom": [10.5, 10.5, 30.0], "elements": "Si Si O O O Si O Si Si O O Si O O Si O O O O O O Si O O Si Si Si Si O O O Si O O O O Si O Si O O O O O Si O O O Si O O Si O Si O O Si O O O Si O Si O O O O O Si O Si O Hf O Hf O O O O O O O O O Hf Hf Hf Hf O O O O O O O Hf Hf Hf O O O O O Hf Hf O O O O Hf O Hf O O O Hf O Hf Hf O Hf O O Hf O O O O Hf Hf Hf O Hf O O O O O Hf O Hf O O O O O Mg Mg Ba Ba Ba Mg Mg O Mg Ba O O Mg O O O O O O O Ba Ba", "tags": "110100111011100001001011010000100110001000000011011111000101111100111011111111111121212121222112112221222221222212122122121212212121112121111222111111111111111111111111", "positions_angstrom": [[9.655, 5.062, 12.986], [5.722, 7.52, 9.458], [6.332, 1.3, 5.158], [2.434, 6.292, 12.569], [5.314, 8.679, 8.365], [4.929, 1.329, 6.012], [5.537, 3.06, 11.042], [6.688, 5.578, 13.481], [4.525, 3.608, 12.194], [9.841, 3.925, 6.885], [5.248, 5.014, 12.706], [9.246, 2.2, 12.692], [2.988, 3.938, 11.684], [1.359, 10.039, 5.405], [8.41, 9.022, 7.352], [3.289, 8.158, 5.585], [5.456, 6.79, 6.381], [8.074, 5.356, 12.535], [3.045, 9.826, 7.598], [9.927, 9.384, 6.923], [4.527, 6.498, 9.962], [8.284, 3.799, 7.347], [1.446, 1.156, 10.74], [10.278, 0.942, 12.938], [10.483, 0.13, 6.05], [9.94, 9.855, 12.67], [7.74, 1.018, 5.932], [6.879, 6.454, 7.076], [4.402, 2.863, 6.092], [0.426, 1.409, 6.92], [9.775, 0.605, 9.489], [3.821, 6.833, 6.364], [3.861, 0.31, 5.321], [3.55, 8.548, 11.74], [1.591, 8.557, 14.808], [8.003, 7.577, 6.747], [0.567, 2.962, 7.311], [3.082, 6.84, 7.842], [0.178, 1.876, 10.107], [7.867, 2.301, 6.919], [8.279, 9.181, 8.944], [9.19, 0.723, 5.179], [6.716, 6.516, 8.695], [3.444, 5.372, 5.738], [4.472, 10.071, 8.371], [1.948, 3.514, 6.737], [7.762, 1.737, 12.952], [4.195, 10.318, 9.941], [2.856, 9.693, 5.967], [10.202, 6.168, 13.982], [9.542, 2.565, 11.107], [3.398, 5.77, 9.036], [6.008, 8.419, 10.772], [0.346, 9.38, 15.458], [8.104, 3.951, 8.938], [0.556, 2.949, 8.929], [3.469, 4.04, 6.687], [6.96, 4.867, 14.873], [7.447, 10.14, 6.714], [9.608, 9.314, 14.164], [4.774, 9.439, 11.258], [0.694, 9.013, 12.149], [1.913, 5.164, 11.552], [0.312, 4.962, 11.758], [3.98, 4.497, 8.192], [5.157, 0.792, 7.545], [2.09, 5.622, 9.955], [7.157, 0.863, 10.199], [7.385, 0.584, 17.095], [7.414, 4.981, 6.651], [8.403, 10.392, 10.067], [8.749, 9.727, 11.549], [7.82, 6.918, 20.32], [5.846, 0.333, 20.76], [7.651, 1.576, 20.406], [9.434, 6.99, 18.66], [0.769, 5.109, 18.97], [5.93, 2.87, 20.943], [9.547, 8.197, 20.82], [0.864, 10.507, 18.67], [2.532, 3.875, 17.135], [7.635, 3.091, 19.015], [2.444, 9.856, 24.541], [5.963, 8.179, 20.826], [2.442, 3.172, 23.016], [2.639, 4.219, 19.118], [5.941, 8.42, 23.021], [9.707, 9.07, 18.794], [4.192, 7.017, 22.535], [9.433, 2.809, 20.867], [9.443, 9.852, 24.546], [7.691, 9.539, 22.728], [2.441, 1.796, 24.488], [9.32, 5.511, 20.68], [4.384, 2.903, 18.965], [4.194, 0.506, 24.113], [2.521, 9.412, 19.358], [9.382, 4.205, 19.034], [2.442, 7.046, 24.491], [0.692, 9.539, 22.725], [0.695, 7.018, 22.534], [7.602, 8.6, 18.872], [0.692, 4.289, 22.723], [5.942, 3.172, 23.016], [7.693, 0.505, 24.114], [2.44, 4.604, 24.542], [7.69, 7.019, 22.535], [2.578, 8.22, 20.948], [4.191, 1.768, 22.532], [7.692, 5.756, 24.114], [0.694, 1.767, 22.53], [9.442, 3.171, 23.015], [2.484, 5.729, 20.587], [5.943, 4.6, 24.545], [4.056, 0.244, 18.737], [4.192, 5.756, 24.116], [7.693, 1.767, 22.531], [5.808, 9.502, 19.25], [0.693, 5.755, 24.113], [9.443, 7.042, 24.488], [0.527, 1.45, 20.367], [4.192, 4.29, 22.727], [1.12, 8.001, 18.868], [9.442, 8.421, 23.02], [2.378, 0.399, 20.718], [4.195, 9.542, 22.724], [9.442, 1.791, 24.484], [5.972, 5.678, 20.886], [2.443, 8.422, 23.018], [4.142, 1.514, 20.461], [0.693, 0.506, 24.112], [4.212, 8.21, 18.889], [4.22, 6.814, 20.446], [0.875, 0.411, 15.614], [5.942, 9.85, 24.55], [8.963, 0.296, 17.241], [9.443, 4.602, 24.543], [2.383, 2.897, 20.702], [5.952, 4.308, 19.494], [9.266, 0.311, 20.134], [0.586, 6.655, 20.372], [5.943, 1.79, 24.483], [7.693, 4.29, 22.726], [5.939, 7.041, 24.49], [6.504, 9.788, 16.564], [10.108, 8.573, 16.619], [6.022, 1.555, 12.241], [7.948, 3.535, 15.915], [4.191, 2.035, 16.717], [6.979, 9.525, 14.232], [1.463, 9.215, 9.822], [7.218, 2.832, 10.102], [0.168, 1.243, 17.297], [7.33, 5.6, 18.745], [1.055, 7.448, 13.365], [2.454, 0.586, 13.328], [5.238, 10.361, 12.454], [7.045, 1.842, 16.105], [4.339, 6.874, 12.549], [9.65, 3.509, 13.579], [4.326, 5.423, 18.873], [4.466, 2.434, 13.286], [9.245, 4.459, 16.969], [6.799, 0.77, 18.592], [0.245, 2.581, 18.7], [6.144, 7.114, 13.527], [0.909, 6.015, 16.657], [7.806, 6.915, 16.758]]}, "run_times": ["melt and quench of 2 cells with the learned potential PET-MAD, 64 runs (168 atoms): 2,081 to 5,093 s each on 4 vCPUs (AMD EPYC, Intel Xeon).", "r²SCAN relaxation, 127 runs (168 atoms): 87 to 958 s each on 16 vCPUs (AMD EPYC, Intel Xeon).", "HSE06 single point, 4 runs (168 atoms): 447 to 773 s each on 16 vCPUs (AMD EPYC, Intel Xeon)."]}